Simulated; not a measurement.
{"fragment": "AlH3(N(CH3)3)", "formula": "AlC3H12N", "covered_by": "acac*, 4 in the cell, or 2.5 a nm²", "abbreviations": {"acac": "acetylacetonate, C5H7O2"}, "face": "RuAl(100)", "about": "Part of a network of reactions for the thermal atomic layer deposition of RuAl on itself. The slab was cut from the crystal at rev-vdW-DF2's lattice (a = 2.993 Å), and is 8.8 Å thick, with its lowest 57% of atoms held and Al outermost. In rev-vdW-DF2 it had the lowest surface energy of 8 endings of 5 low-index faces that aren't polar, each in its smallest cell, at chemical potentials midway between those of the film's equilibria with its two neighbouring solids. In rev-vdW-DF2's tests of this slab with Cl, CO and an adatom, a finer k-mesh than the energies' moved an energy of adsorption by up to 0.02 eV (0.9%), a wider cell (where the site was the same) by 0.02 eV (0.9%), and more held layers by 0.02 eV (1.2%), where the percentages are of those energies' mean size.", "method": "Plane-wave PAW DFT in our DFT code. rev-vdW-DF2 made the structures and vibrations, from starts that learned potentials proposed, and r²SCAN+rVV10, optB88-vdW and RPBE are single points on those structures. optB88-vdW is close kin to rev-vdW-DF2, so their agreement shows little. RPBE has no dispersion, so it binds large fragments too weakly, to the slab and to each other. A star marks what is adsorbed. Energies are electronic, with no zero-point energy unless they say so. PET-MAD ran with D3 dispersion. The slab is Al72Ru54, with its lowest 72 atoms held, in a cell of 1.61 nm² by 30 Å, with a dipole correction. Its k-mesh is 2×2 shifted for structures and 3×3 for energies, which are extrapolated from a Gaussian smearing of 0.2 eV. Each energy had a search for lower electronic states. rev-vdW-DF2's also tested for a magnet, and the other methods have spin only where it found one. In a bond or a structure the slab's atoms are marked (s) and the layer's (l), and z is from the slab's highest atom under the layer alone. Atoms count as bonded within 1.22 times the sum of their covalent radii plus 0.1 Å, and hollows of different stacking aren't told apart. Wavenumbers are with the slab held still, so by the reduced mass the stretch of a bond to one of its atoms is too low, by up to about half where that atom is much the lighter. The layer is held still too, so the stretch of a heavy atom's bond to one of its light atoms can be several times too low. The layer's copies are spectators, and whatever the equation names is added to them. Every structure has that same count, which stay whole on the slab but are arranged anew, and its energy is taken against the layer alone, as its own search arranged it, which needn't be the lowest way. What is added can squeeze the spectators into the rest of a small cell, which can cost more than on a wide face at this coverage. Only a metal atom that is added, bare or in a complex, may bond to spectators, and not if one of its ligands is their like. Any other bond to one counts as another species, and so as another step. Whether such a layer would form, or last at a process's temperature, isn't tested here.", "the_layer_alone_in_rev-vdW-DF2": {"copies_by_their_bonds": {"O to 1 Al (×2)": 3, "C to 1 Al; O to 1 Al (×2)": 1}}, "known_errors": ["Against 9 binding energies of H, O and small molecules on Ru, Rh and Ir, derived from measurements, the mean absolute error was 0.33 eV (29% of the mean size) in rev-vdW-DF2, 0.49 (43%) in r²SCAN+rVV10, 0.33 (29%) in optB88-vdW and 0.29 (25%) in RPBE. In rev-vdW-DF2, all of them were too strong. RPBE's error is mostly that of NH₃ and two alkanes, which it binds too weakly or not at all. In rev-vdW-DF2, 7 differences between them of over 0.2 eV (0.61 on average) were 25% off, and 100% had the right sign. So rev-vdW-DF2 missed our pass mark (0.2 eV and 25%, with differences under 50% off and 85% right in sign). Trends between faces are barely tested. No measured case had a halogen, a precursor or a large ligand, or was on Mo or a compound.", "In all 26 whole reactions that were checked against tabulated enthalpies (of metal halides, carbonyls and RuO₄), all four methods put the way from the gaseous precursor to the film too far uphill, by a mean 1.6 to 1.9 eV a molecule (47% to 57% of the mean size). Their spread doesn't show this error, and how it's shared among the steps is unknown.", "That check is of clean faces. Among spectators only two values were checked, water's binding among O on Ru and CO's barrier to burning among O on Rh (with 0.44 of a layer, against the measured 0.5), and the mean absolute error was 0.18 eV (20% of the mean size) in rev-vdW-DF2, 0.33 (37%) in r²SCAN+rVV10, 0.18 (21%) in optB88-vdW and 0.27 (30%) in RPBE. These are too few for a pass.", "A lower arrangement may exist. A fragment that is no step's reactant has seldom had such a start.", "Of 161 random states and tops on covered faces, a search twice as long from another seed found one lower by over 0.1 eV for 29 (18%), by 1.12 eV at most, and only a higher one for 25. It found one for 1 of the 2 that had none.", "In 14 random cases with no spin in the narrower cells, VASP's r²SCAN+rVV10 gave the saddles' heights over their two ends within 0.008 eV of this program's on average (1.0% of their mean size), and 0.04 eV at worst."], "search": "The learned potential PET-MAD relaxed 56 starts, and then 32 changes to the lowest. The starts brought the free molecule down onto the layer or into a hole in it, or took its poses from the clean face, so a lower form may lie behind a barrier. Some were set aside, as it broke up (2 starts). Another learned potential relaxed the lowest again. DFT relaxed 5 of the proposed structures.", "reaction": "AlH3(N(CH3)3)(g) → AlH3(N(CH3)3)*", "its_energy_eV": {"covered": {"rev-vdW-DF2": -1.75, "r²SCAN+rVV10": -2.15, "optB88-vdW": -1.87, "RPBE": 0.33, "range": "2.48 eV, 163% of their mean size (0.40 eV without RPBE)", "signs": "differ, but only by RPBE's"}, "clean": {"rev-vdW-DF2": -2.11, "r²SCAN+rVV10": -2.33, "optB88-vdW": -2.07, "RPBE": -1.28}}, "rise_from_the_clean_face_eV": {"rev-vdW-DF2": 0.36, "r²SCAN+rVV10": 0.18, "optB88-vdW": 0.2, "RPBE": 1.61, "range": "1.43 eV, 243% of their mean size (0.18 eV without RPBE)", "signs": "agree"}, "entrance": "PET-MAD pressed the molecule through the layer onto the slab and lifted it off in several ways, and DFT relaxed only the highest point of the lowest one or two, with the height of its centre held and springs that keep its bonds from stretching far, which can raise it. A point whose layer then moved by over 0.8 Å is passed over, so the easiest way in may be lower. It lay 6.5 Å from the slab, and at 0.41 eV against the free molecule in rev-vdW-DF2. It was still 1.2 Å above the layer there, so that energy probably comes from bending the molecule or rearranging the layer, which weren't told apart. It may be a real cost of getting ready to bind, or may be the search's. The layer moved by up to 0.7 Å in that relaxation, so a point further in may lie higher.", "in_rev-vdW-DF2": {"bonded": "Al to 4 Al and 1 Ru; H to 1 Al (×3); Al to a spectator's O", "bonded_on_the_clean_face": "Al to 4 Al and 1 Ru; H to 1 Al (×3)", "bonds_to_the_slab_Å": {"Al1–Al(s)": [2.72, 2.74, 2.74, 2.82], "Al1–Ru(s)": [2.91], "H15–Al(s)": [1.72], "H16–Al(s)": [1.75], "H17–Al(s)": [1.79]}, "own_bonds_Å": {"Al1–N6": 2.18, "C2–N6": 1.48, "N6–C7": 1.49, "N6–C11": 1.48, "Al1–H15": 1.78, "Al1–H16": 1.77, "Al1–H17": 1.77}, "bader_charge_e": -0.28, "bader_charges_e": {"Al1": 2.21, "C2": 0.3, "N6": -1.08, "C7": 0.28, "C11": 0.29}, "work_function_eV": {"the_layer_alone": 2.97, "with_it": 2.73}, "moment_of_the_cell_μB": 0.68, "wavenumbers_cm-1": "74 79 92 132 185 206 233 271 283 295 316 332 415 435 480 637 712 801 802 974 991 1030 1075 1082 1138 1176 1203 1212 1223 1224 1230 1380 1384 1394 1420 1424 1429 1433 1446 1454 1460 1515 2917 2918 2924 3008 3010 3024 3043 3045 3064", "to_the_nearest_spectators_Å": ["Al1–O(l) 1.95", "H3–H(l) 2.09", "H14–H(l) 2.31"], "structure_Å": "Al1 0.00 0.00 1.60; C2 0.71 0.76 4.47; H3 1.12 1.66 3.98; H4 0.43 1.01 5.51; H5 1.48 -0.02 4.48; N6 -0.48 0.32 3.71; C7 -1.50 1.39 3.80; H8 -1.10 2.32 3.36; H9 -2.40 1.10 3.24; H10 -1.76 1.56 4.86; C11 -1.05 -0.91 4.30; H12 -0.31 -1.72 4.29; H13 -1.37 -0.72 5.34; H14 -1.92 -1.22 3.70; H15 -1.78 -0.05 1.59; H16 0.07 1.77 1.62; H17 -0.08 -1.76 1.68; Ru(s) 0.06 -0.01 -1.31; Al(s) 0.07 2.15 -0.08; Al(s) 2.23 0.03 -0.12; Al(s) -2.12 -0.03 -0.10; Al(s) 0.01 -2.17 -0.07; O(l) 1.94 -0.05 1.79; H(l) 2.96 2.61 3.78; H(l) -4.13 -1.27 3.04"}, "notes": ["Some of the clean face's values are from a cell of another width."], "run_times": ["a search for a fragment's layers with the learned potential PET-MAD (266 atoms): 10,473 s on 16 vCPUs (AMD EPYC).", "anneals by molecular dynamics, and relaxations with a learned potential, and not DFT (182 atoms): 135 s on one shared H100.", "relaxations with a learned potential, and not DFT, 2 runs (182 to 199 atoms): 2 to 3 s each on one shared H100.", "rev-vdW-DF2 relaxation of a slab in our DFT code, 9 runs (182 to 199 atoms): 505 to 1,783 s each on 16 vCPUs (AMD EPYC, Intel Xeon).", "rev-vdW-DF2 single point on a slab in our DFT code, with a search for lower electronic states, 3 runs (182 atoms): 80 to 609 s each on 16 vCPUs (AMD EPYC, Intel Xeon).", "a search for a fragment's poses with the learned potential PET-MAD (143 atoms): 1,242 s on 16 vCPUs (AMD EPYC).", "a search for a fragment's poses among spectators with the learned potential PET-MAD (199 atoms): 2,370 s on 16 vCPUs (AMD EPYC).", "r²SCAN+rVV10 single point on a slab in our DFT code, with a search for lower electronic states, 3 runs (182 to 199 atoms): 325 to 430 s each on 16 vCPUs (AMD EPYC).", "optB88-vdW single point on a slab in our DFT code, with a search for lower electronic states, 3 runs (182 to 199 atoms): 96 to 360 s each on 16 vCPUs (AMD EPYC, Intel Xeon).", "RPBE single point on a slab in our DFT code, with a search for lower electronic states, 3 runs (182 to 199 atoms): 75 to 124 s each on 16 vCPUs (AMD EPYC).", "a run of our DFT code that needed more memory, 3 runs (182 to 199 atoms): 288 to 533 s each on 16 vCPUs (AMD EPYC).", "rev-vdW-DF2 single point on a slab in our DFT code, with a search for lower electronic states, 3 runs (182 to 199 atoms): 399 to 451 s each on 32 vCPUs (AMD EPYC).", "rev-vdW-DF2 force constants of an adsorbate by finite differences in our DFT code, 3 runs (199 atoms): 1,763 to 2,942 s each on 16 vCPUs (AMD EPYC, Intel Xeon).", "r²SCAN+rVV10 single point on a slab in our DFT code, with a search for lower electronic states (199 atoms): 294 s on 32 vCPUs (AMD EPYC).", "optB88-vdW single point on a slab in our DFT code, with a search for lower electronic states (199 atoms): 708 s on 32 vCPUs (AMD EPYC).", "RPBE single point on a slab in our DFT code, with a search for lower electronic states (199 atoms): 217 s on 32 vCPUs (AMD EPYC).", "rev-vdW-DF2 relaxation with a molecule's height held in our DFT code, with the learned potential PET-MAD choosing the steps, 2 runs (199 atoms): 176 to 662 s each on 16 vCPUs (AMD EPYC)."]}